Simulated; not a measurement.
{"formula": "MnIrZnGa", "space_group": "F-43m", "property": "relaxed structure and formation energy", "method": {"name": "r²SCAN", "program": "dft", "known_error": "On magnetic metals in our tests, it missed measured formation enthalpies by 0.08 eV per atom and volumes by 2% on average. Its competing phases and elements may have used any of our builds. Put on one zero, their energies agreed within 0.13 meV per atom in nine of ten, but about one magnetic run in fifty ended in another state."}, "notes": ["A learned potential took the relaxation's first steps, and DFT finished it. No distortion of lower symmetry was looked for, except any that an order of spins or orbitals brings, so the crystal may be unstable against one.", "The values with spin–orbit coupling rest on a further run, with no atom moved and the spins started along c. All the others leave it out.", "The hull is built from a list of measured and predicted phases of these elements, in the same method. Most of those were relaxed by a learned potential and then loosely by DFT, which in a few left the potential's cell as it was.", "In our tests the cohesive energies of 22 transition metals missed by 0.4 eV per atom on average, and a compound carries its elements' errors in proportion.", "The states at the Fermi level are averaged over about 0.1 eV.", "Our list of phases has no other structure of this formula, so none was compared.", "r²SCAN can give a metal moments that are too large, or that the real one lacks, and can choose the wrong order."], "caution": "Some of these results are doubtful; see the notes after them.", "values": {"formation_energy_eV_per_atom": -0.363, "energy_above_hull_meV_per_atom": 24, "cohesive_energy_eV_per_atom": 4.03, "band_gap_eV": 0.0, "states_at_fermi_level_per_eV_per_atom": 0.3, "unenhanced_sommerfeld_coefficient_mJ_per_K2_per_mol_of_atoms": 0.72, "density_g_per_cm3": 11.45, "volume_Å3_per_atom": 13.85, "magnetic_order": "ferromagnetic", "kind_of_order_is_decided_in_this_method": true, "net_moment_μB_per_formula_unit": 3.76, "formation_energy_with_spin_orbit_eV_per_atom": -0.354, "band_gap_with_spin_orbit_eV": 0.0, "states_at_fermi_level_with_spin_orbit_per_eV_per_atom": 0.31, "dimensions_of_bonding": 3, "is_polar": false, "nearest_neighbours_Å": {"Ir–Zn": 2.62, "Mn–Ga": 2.62, "Mn–Zn": 2.62}, "neighbours": {"Mn": "4 Zn at 2.62 Å, 4 Ga at 2.62 Å and 6 Ir at 3.03 Å", "Ir": "4 Zn at 2.62 Å, 4 Ga at 2.62 Å and 6 Mn at 3.03 Å", "Zn": "4 Mn at 2.62 Å, 4 Ir at 2.62 Å and 6 Ga at 3.03 Å", "Ga": "4 Mn at 2.62 Å, 4 Ir at 2.62 Å and 6 Zn at 3.03 Å"}, "lowest_mixture_of_other_formulas": [{"formula": "MnIr2Ga4", "space_group": "R-3m", "share_of_atoms": 0.438, "formation_energy_eV_per_atom": -0.496, "structure_is_by_analogy": true}, {"formula": "Ir2Zn11", "space_group": "I-43m", "share_of_atoms": 0.295, "formation_energy_eV_per_atom": -0.225, "structure_is_from": "the Materials Project"}, {"formula": "Mn2Ir", "space_group": "Cmcm", "share_of_atoms": 0.153, "formation_energy_eV_per_atom": -0.408, "structure_is_from": "Alexandria"}, {"formula": "Mn3Ir", "space_group": "Pm-3m", "share_of_atoms": 0.114, "formation_energy_eV_per_atom": -0.363, "structure_is_by_analogy": true}], "energy_above_that_mixture_meV_per_atom": 24}, "structure": {"cell": {"a": 6.052}, "sites": [["Mn", "4a", 0, 0, 0], ["Ir", "4b", 0.5, 0.5, 0.5], ["Zn", "4c", 0.25, 0.25, 0.25], ["Ga", "4d", 0.75, 0.75, 0.75]], "relaxed_in": "r²SCAN", "before_relaxation": {"source": "a calculated one from the Open Quantum Materials Database", "space_group": "F-43m", "cell": {"a": 6.071}, "sites": [["Mn", "4a", 0, 0, 0], ["Ir", "4b", 0.5, 0.5, 0.5], ["Zn", "4c", 0.25, 0.25, 0.25], ["Ga", "4d", 0.75, 0.75, 0.75]]}}, "notes_on_the_results": {"notes": ["In a separate calculation of its elastic constants at 0 K, a strain lowered the structure's energy, so it came out mechanically unstable. These values are for it undistorted.", "The formation energy is relative to antiferromagnetic δ-Mn (lower in r²SCAN than its usual form), fcc Ir, hcp Zn and α-Ga."]}, "run_times": {"relaxation_and_ground_state": ["The learned potential PET-OMat, first guess at the structure, which DFT may not use (4 atoms): 15 s on 4 vCPUs (AMD EPYC).", "r²SCAN single point, 6 runs (spin-polarised): from 6 s (4 atoms, 6×6×6 k-mesh) to 23 s (8 atoms, 864 k-points) on 4 vCPUs (AMD EPYC), summing to 67 s.", "r²SCAN single point, 4 runs (16 atoms, spin-polarised): from 15 s to 20 s (both of those: 256 k-points, light settings) on 16 vCPUs, summing to 67 s.", "r²SCAN relaxation (4 atoms, 9×9×9 k-mesh, spin-polarised, 3 steps): 10 s on 4 vCPUs (AMD EPYC).", "r²SCAN relaxation, 3 runs (spin-polarised): from 14 s (4 atoms, 16×16×16 k-mesh, 4 steps) to 35 s (16 atoms, 200 k-points, 5 steps) on 16 vCPUs, summing to 66 s.", "r²SCAN single point with band energies (4 atoms, 16×16×16 k-mesh, bands at 132 k-points, spin-polarised): 24 s on 4 vCPUs (AMD EPYC).", "r²SCAN single point with density of states (4 atoms, 14×14×14 k-mesh, spin-polarised): 17 s on 4 vCPUs (AMD EPYC).", "r²SCAN+SOC single point with density of states (4 atoms, 14×14×14 k-mesh): 31 s on 16 vCPUs (AMD EPYC).", "Together these used 53 vCPU-minutes."]}}